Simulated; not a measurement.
{"film": "amorphous Ga₂O₃", "gas": "HF", "bond": "Ga–O", "reaction": "Ga–O + HF → Ga–F + H–O", "method": "Plane-wave PAW DFT in VASP 6.6.1, at Γ, in fixed periodic cells with one molecule and no spin. The learned potential PET-MAD, with D3(BJ), proposed paths from each bond's roomiest sides, chose the bonds that DFT repeats, and chose the optimiser's steps. r²SCAN+rVV10 converged every minimum and saddle on its own forces at 400 eV, and relaxed down both sides of each saddle. Vibrations, and the energies that an outcome or a doubt quotes, are also at those settings. The other energies are single points at those structures, at 600 eV and with harder PAW datasets for most non-metals, in r²SCAN+rVV10, r²SCAN, rev-vdW-DF2 and PBE0-D3(BJ), of which the last three may prefer other structures. The top and the products were also tried as a triplet and with opposed spins, in r²SCAN+rVV10.", "cells": "The film is modelled by 6 periodic cells, with no surface, which were chosen from 8 for a low energy and a wide gap. First the learned potential PET-MAD-S 1.6 quenched them from the melt at a median of about 50 K/ps, with springs to keep hot anions from pairing. r²SCAN, in an earlier build of our DFT code, then aged each by keeping whichever of over 100 local disturbances lowered it, and r²SCAN+rVV10 relaxed it to zero stress. This record uses 3 of them, with their atoms relaxed again in VASP.", "atoms_in_a_cell": {"Ga": 42, "O": 63}, "check_against_measurements": "These reactions missed our check against the literature, which is thin, and covers only H₂O and H₂ at Si–O, Ge–O, Si–Si and Si–N. With zero-point energies, r²SCAN+rVV10's lowest energies of reaction were 0.5 to 1.6 eV under four measured enthalpies, in silica, a sodium silicate and amorphous silicon, with one sign right. That mean error of 1.1 eV, or 530% of their size, misses both our first mark of 35% and the looser 0.3 eV that replaced it. Looking afterwards, we found each measured value between our lowest and typical ones, so these quickly made cells' most strained bonds are probably weaker than those that such measurements see. Only two of three measured orders were right, as H₂ came out harder to free from silicon than from its nitride. Two barriers met their mark of 25% on average, which says little: H₂'s release from silicon was 36% too high, and SiO₂'s typical barrier for H₂O matched a value that a model only extrapolates from the growth of cracks.", "known_errors": "In 14 such reactions of small molecules, all four functionals put the top too low against CCSD(T), by 0.16 to 0.23 eV on average (12 to 18%). So their agreement doesn't bound the error, and a rate may be 10³ to 10⁴ times too high at 25 °C, though tunnelling would raise the true one. Their energies of reaction were 0.03 to 0.05 eV off (4 to 8%). At 26 bonds in films, none of them a sulphide or selenide, our second DFT code agreed in r²SCAN+rVV10 to about 0.01 eV (1 to 2%). So did a 2×2×2 mesh, but for In₂O₃ and silicon's Si–Si, where it was 0.05 to 0.08 eV higher (3 to 13%). The search can miss the molecule's lowest pose near a bond, which leaves a barrier too low. The rest is by the learned potential. In a cell twice as wide, tops moved by 0.05 eV on average (3%) and products by 0.08 eV (13%), mostly down. The choice of random bonds leaves a typical value unsure by about 0.2 eV (11% of a top, and 27% of an energy of reaction), and a lowest value depends on these cells' few most strained bonds. The search is less sure in a film with a metal. In three of six such cases, twice the effort found a top or products 0.3 to 0.4 eV lower (about half the lowest values' mean size). It moved medians by up to 0.4 eV (45% of their mean size) for H₂O, and by up to 1.9 eV (160%) for HBr in Al₂O₃, so a large molecule's typical values in a dense film mean little.", "definitions": "The molecule H–Y splits across one of the film's bonds M–X, to give M–Y and X–H. Here M is Ga, X is O, and Y is the molecule's F. At a metal, Y usually ends among several cations, of which M is only one and needn't be the nearest, so a film's different bonds can give much the same products. Energies over the free gas include the strain of making room in a cell of fixed volume, which a surface would spare, and which can outweigh the bonds' own energies in a dense film or for a large molecule. The molecule reacts alone, inside the film. A second molecule, a surface, a charge or a radical can lower the barrier greatly. Other reactions, as where H goes to an atom that isn't bonded to M, weren't searched, and may be easier or end lower. These products too may lie lower once they have moved further apart. The top is the path's highest saddle, and the barrier counts from the lowest minimum found before it, which is usually the intact molecule near the bond or bound to M. Its way through the film to that minimum isn't included, and may be the slower step. The potential also proposed other forms of the molecule and of the products near the path's two ends, and the ways between those and the path weren't followed. The energy of reaction is that of the products' lowest form found. Where the film relaxed lower once the gas was taken away, energies count from that. Rates are for one bond, by harmonic transition-state theory, with no tunnelling or back reaction. Only the molecule, M, X and X's own H vibrate, none more softly than 60 cm⁻¹. A prefactor goes with the barrier as given, and so holds the zero-point term. The rate at 1 bar is the rate once there times the chance that a molecule is there, in equilibrium with an ideal gas, and free energies have each gas at 1 bar. The film needn't last at these temperatures.", "search": "The cells have 575 such bonds. The potential searched 24 at random, and 24 more whose tops or products were their cell's lowest in a quicker look at the rest. At the random ones it found the molecule splitting at another bond first at 7, products that didn't last at 7, the molecule falling apart once it was put there at 6 and a saddle at 4. Those counts aren't DFT's.", "summary_eV": {"the lowest top over the free gas": {"note": "Of the 6 bonds studied, the molecule falls apart with no barrier once it's put there at 3 and falls apart from a start with the bond already open at 1. The lowest start from which it falls apart lies about 0.9 eV under the free gas, in r²SCAN+rVV10. By the potential, the molecule splits at another bond first at 7 of 24 random bonds, so it may have easier ways to react."}, "the barrier at the bond with the lowest top": {"note": "Of the 6 bonds studied, the molecule falls apart with no barrier once it's put there at 3 and falls apart from a start with the bond already open at 1. By the potential, the molecule splits at another bond first at 7 of 24 random bonds, so it may have easier ways to react."}, "the lowest energy of reaction": {"r²SCAN+rVV10": -1.88, "r²SCAN": -1.67, "rev-vdW-DF2": -1.54, "PBE0-D3(BJ)": -1.62, "note": "M and X stay bonded."}, "a typical top over the free gas": {"note": "Of the 3 typical bonds studied, the molecule falls apart with no barrier once it's put there at 1 and falls apart from a start with the bond already open at 1."}, "a typical barrier": {"note": "None is given at a metal, where it would mostly measure dragging a bound molecule from another cation to a crowded bond."}, "a typical energy of reaction": {"r²SCAN+rVV10": -0.47, "r²SCAN": -0.25, "rev-vdW-DF2": -0.17, "PBE0-D3(BJ)": -0.21, "note": "It's over 3 bonds. The potential found a path of this reaction's own at only 10 of 24 random bonds. M and X stay bonded at 2 of them. A doubt at one of them: With the gas taken from the path's start, the film relaxes to a form 0.42 eV over its first, so energies over the bare film may be too high by as much."}}, "methods_agree_on": {"the sign of the lowest energy of reaction": true, "the sign of a typical energy of reaction": true, "the order of the bonds' tops": true, "the order of their energies of reaction": true}, "bonds": [{"cell": 1, "atoms_M_and_X": [14, 69], "chosen_for": "a low top", "outcome": "The intact molecule has a shallow minimum there, from which a scan found no hump of over 0.06 eV. M and X stay bonded in the products.", "over_the_free_gas_and_the_bare_film_eV": {"before the top": {"r²SCAN+rVV10": -0.84, "r²SCAN": -0.64, "rev-vdW-DF2": -0.66, "PBE0-D3(BJ)": -0.7}, "products": {"r²SCAN+rVV10": -1.58, "r²SCAN": -1.36, "rev-vdW-DF2": -1.29, "PBE0-D3(BJ)": -1.33}}, "r²SCAN+rVV10": {"zero-point_energies_to_add_eV": {"before the top": 0.07, "products": 0.11}, "bare_film": {"M's_neighbours_Å": "O 1.79, O 1.85, O 1.89, O 1.91", "X's_neighbours_Å": "Ga 1.79, Ga 1.81", "angles_at_X_from_M_degrees": [103], "distances_Å": {"M–X": 1.79}, "Bader_charges": {"M": 1.9, "X": -1.23}, "gap_at_Γ_eV": {"r²SCAN+rVV10": 2.6, "PBE0-D3(BJ)": 4.58}}, "before the top": {"distances_Å": {"M–X": 1.82, "M–Y": 2.98, "Y–H": 1.01, "X–H": 1.45}, "Bader_charges": {"M": 1.92, "X": -1.25, "Y": -0.8, "H": 0.71}, "Y's_neighbours_Å": "H 1.01", "gap_at_Γ_eV": {"r²SCAN+rVV10": 2.6, "PBE0-D3(BJ)": 4.6}}, "products": {"distances_Å": {"M–X": 1.92, "M–Y": 2.0, "Y–H": 2.31, "X–H": 0.97}, "Bader_charges": {"M": 2.0, "X": -1.25, "Y": -0.79, "H": 0.64}, "Y's_neighbours_Å": "Ga 1.99, Ga 2.00", "other_bonds_changed": {"made": {"Ga–F(Y)": 1, "Ga–O": 1}, "parted": {"Ga–O": 2}}, "gap_at_Γ_eV": {"r²SCAN+rVV10": 2.46, "PBE0-D3(BJ)": 4.46}}, "atoms_about_M_in_the_products_Å": "Ga(M) 0.00 0.00 0.00; O -0.47 1.69 -0.62; O -0.11 0.39 1.83; O -1.68 -0.91 -0.09; O(X) 0.72 -1.29 -1.23; F(Y) 1.90 0.57 0.21; H(H) 1.69 -1.19 -1.28; O 0.05 -2.49 1.25; Ga -0.29 2.84 0.90; Ga 0.19 -2.99 -0.54; Ga 2.47 1.30 1.98; O 2.23 -0.47 2.70; O 1.38 2.87 1.75; O 1.58 -4.06 -1.18; O 4.18 1.62 1.22; O 3.80 -2.16 -2.48", "rates": {"25 °C": {"free_energy_of_reaction_eV": -1.04}, "400 °C": {"free_energy_of_reaction_eV": -0.46}, "900 °C": {"free_energy_of_reaction_eV": 0.28}}}}, {"cell": 1, "atoms_M_and_X": [35, 58], "chosen_for": "a low top", "outcome": "The path has one saddle. M and X stay bonded in the products.", "over_the_free_gas_and_the_bare_film_eV": {"before the top": {"r²SCAN+rVV10": -0.52, "r²SCAN": -0.31, "rev-vdW-DF2": -0.3, "PBE0-D3(BJ)": -0.34}, "top": {"r²SCAN+rVV10": -0.4, "r²SCAN": -0.19, "rev-vdW-DF2": -0.12, "PBE0-D3(BJ)": -0.22}, "products": {"r²SCAN+rVV10": -1.0, "r²SCAN": -0.79, "rev-vdW-DF2": -0.7, "PBE0-D3(BJ)": -0.81}}, "barrier_eV": {"r²SCAN+rVV10": 0.12, "r²SCAN": 0.12, "rev-vdW-DF2": 0.18, "PBE0-D3(BJ)": 0.12}, "r²SCAN+rVV10": {"zero-point_energies_to_add_eV": {"before the top": 0.05, "top": 0.0, "products": 0.09}, "top's_imaginary_wavenumber_with_the_rest_of_the_film_held_per_cm": 161, "bare_film": {"M's_neighbours_Å": "O 1.84, O 1.84, O 1.85, O 1.86", "X's_neighbours_Å": "Ga 1.84, Ga 1.89, Ga 2.00", "angles_at_X_from_M_degrees": [94, 118], "distances_Å": {"M–X": 1.84}, "Bader_charges": {"M": 1.92, "X": -1.25}, "gap_at_Γ_eV": {"r²SCAN+rVV10": 2.6, "PBE0-D3(BJ)": 4.58}}, "before the top": {"distances_Å": {"M–X": 1.87, "M–Y": 3.17, "Y–H": 1.02, "X–H": 1.4}, "Bader_charges": {"M": 1.92, "X": -1.28, "Y": -0.82, "H": 0.73}, "Y's_neighbours_Å": "H 1.02", "gap_at_Γ_eV": {"r²SCAN+rVV10": 2.6, "PBE0-D3(BJ)": 4.6}}, "top": {"distances_Å": {"M–X": 1.92, "M–Y": 2.25, "Y–H": 1.11, "X–H": 1.25}, "Bader_charges": {"M": 1.96, "X": -1.29, "Y": -0.78, "H": 0.69}, "gap_at_Γ_eV": {"r²SCAN+rVV10": 2.65, "PBE0-D3(BJ)": 4.64}}, "products": {"distances_Å": {"M–X": 1.95, "M–Y": 1.85, "Y–H": 2.49, "X–H": 0.99}, "Bader_charges": {"M": 2.01, "X": -1.32, "Y": -0.79, "H": 0.68}, "Y's_neighbours_Å": "Ga 1.85", "other_bonds_changed": {"parted": {"Ga–O(X)": 1}}, "gap_at_Γ_eV": {"r²SCAN+rVV10": 2.6, "PBE0-D3(BJ)": 4.59}}, "atoms_about_M_at_the_top_Å": "Ga(M) 0.00 0.00 0.00; O -0.42 1.66 -0.67; O -1.66 -0.70 0.43; O 0.72 -1.46 -0.90; O(X) 1.73 0.67 0.47; H(H) 1.21 0.74 1.60; F(Y) 0.22 0.69 2.12; Ga -1.10 -2.03 1.62; O 0.72 -2.21 1.66; Ga 1.33 2.50 -0.49; Ga 3.30 0.09 -0.37; O 3.27 -1.84 -0.04; O -1.50 -1.35 3.26; O 3.14 2.02 -1.10; O -1.92 1.60 3.25; O 2.16 3.44 0.94; O 1.60 -1.16 3.96; Ga -0.62 2.09 4.52; O 1.23 1.93 4.66", "rates": {"25 °C": {"log10_prefactor_per_s": 13.2, "log10_rate_once_there_per_s": 11.2, "log10_rate_at_1_bar_per_s": 11.2, "its_range_over_the_methods": [7.8, 11.2], "free_energy_of_reaction_eV": -0.5}, "400 °C": {"log10_prefactor_per_s": 12.9, "log10_rate_once_there_per_s": 12.0, "log10_rate_at_1_bar_per_s": 8.5, "its_range_over_the_methods": [6.4, 8.5], "free_energy_of_reaction_eV": 0.05}, "900 °C": {"log10_prefactor_per_s": 12.8, "log10_rate_once_there_per_s": 12.3, "log10_rate_at_1_bar_per_s": 7.2, "its_range_over_the_methods": [6.1, 7.2], "free_energy_of_reaction_eV": 0.76}}}}, {"cell": 2, "atoms_M_and_X": [22, 49], "chosen_for": "being typical", "outcome": "The path has one saddle. The barrier counts from another minimum of the molecule's, which lies 0.14 eV under the path's start. The products' lowest form is 0.78 eV under the path's own end. M and X stay bonded in the products.", "over_the_free_gas_and_the_bare_film_eV": {"before the top": {"r²SCAN+rVV10": -0.79, "r²SCAN": -0.58, "rev-vdW-DF2": -0.59, "PBE0-D3(BJ)": -0.62}, "top": {"r²SCAN+rVV10": 0.62, "r²SCAN": 0.83, "rev-vdW-DF2": 0.83, "PBE0-D3(BJ)": 0.86}, "products": {"r²SCAN+rVV10": -0.63, "r²SCAN": -0.41, "rev-vdW-DF2": -0.35, "PBE0-D3(BJ)": -0.38}}, "barrier_eV": {"r²SCAN+rVV10": 1.42, "r²SCAN": 1.41, "rev-vdW-DF2": 1.41, "PBE0-D3(BJ)": 1.48}, "r²SCAN+rVV10": {"zero-point_energies_to_add_eV": {"before the top": 0.06, "top": 0.05, "products": 0.11}, "top's_imaginary_wavenumber_with_the_rest_of_the_film_held_per_cm": 114, "bare_film": {"M's_neighbours_Å": "O 1.84, O 1.88, O 1.91, O 1.96, O 2.13", "X's_neighbours_Å": "Ga 1.81, Ga 1.84, Ga 2.08", "angles_at_X_from_M_degrees": [99, 129], "distances_Å": {"M–X": 1.84}, "Bader_charges": {"M": 1.94, "X": -1.28}, "gap_at_Γ_eV": {"r²SCAN+rVV10": 2.4, "PBE0-D3(BJ)": 4.38}}, "before the top": {"distances_Å": {"M–X": 1.84, "M–Y": 2.82, "Y–H": 1.01, "X–H": 3.89}, "Bader_charges": {"M": 1.94, "X": -1.27, "Y": -0.82, "H": 0.74}, "Y's_neighbours_Å": "H 1.01", "other_bonds_changed": {"made": {"Ga–O": 1}}, "gap_at_Γ_eV": {"r²SCAN+rVV10": 2.4, "PBE0-D3(BJ)": 4.38}}, "top": {"distances_Å": {"M–X": 1.99, "M–Y": 2.19, "Y–H": 1.38, "X–H": 1.07}, "Bader_charges": {"M": 1.96, "X": -1.3, "Y": -0.79, "H": 0.64}, "other_bonds_changed": {"made": {"Ga–O": 1}}, "gap_at_Γ_eV": {"r²SCAN+rVV10": 2.34, "PBE0-D3(BJ)": 4.33}}, "products": {"distances_Å": {"M–X": 2.02, "M–Y": 1.95, "Y–H": 3.2, "X–H": 0.98}, "Bader_charges": {"M": 2.0, "X": -1.28, "Y": -0.77, "H": 0.62}, "Y's_neighbours_Å": "Ga 1.95, Ga 2.00", "other_bonds_changed": {"made": {"Ga–F(Y)": 1}}, "gap_at_Γ_eV": {"r²SCAN+rVV10": 2.44, "PBE0-D3(BJ)": 4.41}}, "atoms_about_M_at_the_top_Å": "Ga(M) 0.00 0.00 0.00; O -0.31 -0.90 -1.60; O -0.59 1.76 0.42; O 1.64 0.84 -0.65; O(X) -0.49 -1.21 1.50; H(H) 0.00 -0.38 1.96; F(Y) 1.10 0.44 1.84; O -2.27 -0.19 -0.03; O 1.65 -1.97 -0.28; Ga 1.22 2.38 0.37; Ga -2.28 1.74 -0.53; Ga 2.76 -0.54 -0.85; Ga -2.65 -0.65 1.79; O -1.80 0.67 2.84; Ga 0.43 -2.28 2.72; O 1.97 3.28 1.72; O -0.02 -1.27 4.16; O -2.97 -2.50 2.27; Ga -0.82 0.41 4.44; O 0.45 1.78 4.27", "rates": {"25 °C": {"log10_prefactor_per_s": 12.8, "log10_rate_once_there_per_s": -11.1, "log10_rate_at_1_bar_per_s": -11.1, "its_range_over_the_methods": [-12.1, -11.1], "free_energy_of_reaction_eV": -0.11}, "400 °C": {"log10_prefactor_per_s": 12.8, "log10_rate_once_there_per_s": 2.2, "log10_rate_at_1_bar_per_s": 0.4, "its_range_over_the_methods": [-1.3, 0.4], "free_energy_of_reaction_eV": 0.47}, "900 °C": {"log10_prefactor_per_s": 12.8, "log10_rate_once_there_per_s": 6.7, "log10_rate_at_1_bar_per_s": 2.6, "its_range_over_the_methods": [1.6, 2.6], "free_energy_of_reaction_eV": 1.21}}}}, {"cell": 2, "atoms_M_and_X": [32, 53], "chosen_for": "being typical", "outcome": "Once put beside the bond, the molecule falls apart with no barrier. It was let go from a structure that the potential had relaxed with the molecule held together, which is no minimum, and which r²SCAN+rVV10 at 400 eV puts about 0.9 eV over the free gas. M and X stay bonded in the products.", "over_the_free_gas_and_the_bare_film_eV": {"products": {"r²SCAN+rVV10": -0.45, "r²SCAN": -0.24, "rev-vdW-DF2": -0.09, "PBE0-D3(BJ)": -0.2}}, "r²SCAN+rVV10": {"zero-point_energies_to_add_eV": {"products": 0.12}, "bare_film": {"M's_neighbours_Å": "O 1.86, O 1.98, O 1.99, O 1.99, O 2.01, O 2.11", "X's_neighbours_Å": "Ga 1.82, Ga 1.89, Ga 2.01", "angles_at_X_from_M_degrees": [107, 131], "distances_Å": {"M–X": 2.01}, "Bader_charges": {"M": 2.02, "X": -1.3}, "gap_at_Γ_eV": {"r²SCAN+rVV10": 2.4, "PBE0-D3(BJ)": 4.38}}, "products": {"distances_Å": {"M–X": 2.39, "M–Y": 1.97, "Y–H": 2.38, "X–H": 0.99}, "Bader_charges": {"M": 2.01, "X": -1.29, "Y": -0.79, "H": 0.64}, "Y's_neighbours_Å": "Ga 1.97, Ga 2.06", "other_bonds_changed": {"made": {"Ga–O": 3, "Ga–F(Y)": 1}, "parted": {"Ga(M)–O": 1}}, "gap_at_Γ_eV": {"r²SCAN+rVV10": 2.39, "PBE0-D3(BJ)": 4.37}}, "atoms_about_M_in_the_products_Å": "Ga(M) 0.00 0.00 0.00; O -0.61 -1.32 1.06; O -0.42 1.77 0.58; O 1.63 -0.05 1.08; F(Y) 0.30 0.34 -1.92; O -1.85 0.23 -0.87; O(X) 1.01 -1.86 -1.10; H(H) 1.82 -1.44 -1.49; O 1.96 1.94 -0.76; Ga 0.38 2.91 -0.85; Ga -1.58 0.25 -2.77; Ga -0.06 -2.27 -2.61; Ga 2.04 -2.94 0.37; O 0.60 -3.66 1.17; Ga 3.13 1.31 -2.09; O 3.57 -2.27 -0.35; O 3.64 -0.48 -2.25; O 2.05 1.51 -3.60; O -0.49 0.47 -4.38; O 0.90 -1.76 -4.11; Ga 1.33 0.10 -4.66; O -0.11 -4.14 -2.60; O 2.42 -4.39 -0.92; O 3.40 -3.09 -3.38", "rates": {"25 °C": {"free_energy_of_reaction_eV": 0.09}, "400 °C": {"free_energy_of_reaction_eV": 0.68}, "900 °C": {"free_energy_of_reaction_eV": 1.44}}}}, {"cell": 2, "atoms_M_and_X": [37, 62], "chosen_for": "low products", "outcome": "Once put beside the bond, the molecule falls apart with no barrier. It was let go from a structure that the potential had relaxed with the molecule held together, which is no minimum, and which r²SCAN+rVV10 at 400 eV puts about 0.4 eV under the free gas. M and X stay bonded in the products.", "over_the_free_gas_and_the_bare_film_eV": {"products": {"r²SCAN+rVV10": -1.88, "r²SCAN": -1.67, "rev-vdW-DF2": -1.54, "PBE0-D3(BJ)": -1.62}}, "r²SCAN+rVV10": {"zero-point_energies_to_add_eV": {"products": 0.12}, "bare_film": {"M's_neighbours_Å": "O 1.78, O 1.87, O 1.89, O 1.92", "X's_neighbours_Å": "Ga 1.78, Ga 1.82", "angles_at_X_from_M_degrees": [140], "distances_Å": {"M–X": 1.78}, "Bader_charges": {"M": 1.94, "X": -1.29}, "gap_at_Γ_eV": {"r²SCAN+rVV10": 2.4, "PBE0-D3(BJ)": 4.38}}, "products": {"distances_Å": {"M–X": 1.93, "M–Y": 1.92, "Y–H": 2.09, "X–H": 0.99}, "Bader_charges": {"M": 2.03, "X": -1.32, "Y": -0.8, "H": 0.65}, "Y's_neighbours_Å": "Ga 1.92, Ga 2.16", "other_bonds_changed": {"made": {"Ga–F(Y)": 1}}, "gap_at_Γ_eV": {"r²SCAN+rVV10": 2.53, "PBE0-D3(BJ)": 4.5}}, "atoms_about_M_in_the_products_Å": "Ga(M) 0.00 0.00 0.00; O 1.35 0.11 1.28; F(Y) 0.07 1.57 -1.11; O -0.94 -1.66 0.27; O(X) 0.80 -0.77 -1.58; O -1.49 0.89 0.91; H(H) 0.64 -0.07 -2.27; O 1.77 2.94 0.73; O 3.03 1.25 -1.26; Ga 1.64 -2.12 -2.59; O 0.91 0.90 -3.60; Ga 0.12 2.56 -3.03; O 0.30 -3.51 -2.03; Ga 2.61 3.13 -0.89; O -1.74 2.36 -2.99; Ga 2.69 1.13 -3.07; O -0.27 4.09 -1.79; O 1.93 3.13 -2.70; O 0.55 -2.03 -4.12; O 2.86 -0.68 -3.74; Ga 1.02 -0.43 -4.97", "rates": {"25 °C": {"free_energy_of_reaction_eV": -1.34}, "400 °C": {"free_energy_of_reaction_eV": -0.75}, "900 °C": {"free_energy_of_reaction_eV": 0.02}}}}, {"cell": 3, "atoms_M_and_X": [9, 84], "chosen_for": "being typical", "outcome": "With the bond already open, the molecule falls apart. It was let go from a structure that the potential had relaxed with the molecule held together, which is no minimum, and which r²SCAN+rVV10 at 400 eV puts about 0.8 eV over the free gas. The products' lowest form is 0.11 eV under the path's own end.", "over_the_free_gas_and_the_bare_film_eV": {"products": {"r²SCAN+rVV10": -0.33, "r²SCAN": -0.1, "rev-vdW-DF2": -0.07, "PBE0-D3(BJ)": -0.04}}, "r²SCAN+rVV10": {"zero-point_energies_to_add_eV": {"products": 0.12}, "bare_film": {"M's_neighbours_Å": "O 1.84, O 1.86, O 1.87, O 1.90", "X's_neighbours_Å": "Ga 1.88, Ga 1.88, Ga 1.90", "angles_at_X_from_M_degrees": [101, 137], "distances_Å": {"M–X": 1.9}, "Bader_charges": {"M": 1.93, "X": -1.31}, "gap_at_Γ_eV": {"r²SCAN+rVV10": 2.53, "PBE0-D3(BJ)": 4.52}}, "products": {"distances_Å": {"M–X": 3.18, "M–Y": 2.05, "Y–H": 2.23, "X–H": 1.0}, "Bader_charges": {"M": 1.96, "X": -1.32, "Y": -0.79, "H": 0.65}, "Y's_neighbours_Å": "Ga 1.95, Ga 2.05", "other_bonds_changed": {"made": {"Ga(M)–O": 1, "Ga–O": 1, "Ga–F(Y)": 1}}, "gap_at_Γ_eV": {"r²SCAN+rVV10": 2.46, "PBE0-D3(BJ)": 4.45}}, "atoms_about_M_in_the_products_Å": "Ga(M) 0.00 0.00 0.00; O -1.22 1.26 0.48; O -1.01 -1.43 -0.79; O 1.53 -1.11 0.39; O 0.30 0.62 -1.83; F(Y) 0.56 0.49 1.90; H(H) 0.56 -1.72 1.63; O 2.25 1.55 0.05; Ga -0.28 -1.09 -2.54; Ga 2.46 0.27 1.49; O(X) 0.05 -2.08 2.41; Ga -1.83 -1.67 2.60; Ga 2.56 -2.57 0.00; O 0.58 3.34 1.65; O -1.78 0.10 3.37; O 2.43 -0.72 3.34; O 2.78 1.79 2.66; Ga -0.12 2.75 3.23; O -2.14 -3.37 1.67; O 1.02 -4.31 0.71; Ga 1.09 -1.84 3.97; O 0.48 1.42 4.39; O 3.16 -3.01 1.71; Ga -0.76 -4.53 1.36; O -0.18 -1.38 5.20; Ga 1.95 -4.39 2.44; O 0.09 -4.73 2.99; O 2.06 -3.43 4.16", "rates": {"25 °C": {"free_energy_of_reaction_eV": 0.21}, "400 °C": {"free_energy_of_reaction_eV": 0.82}, "900 °C": {"free_energy_of_reaction_eV": 1.61}}}, "doubts": ["Some of these results are doubtful; see the notes after them."], "notes_on_the_results": {"doubts": ["With the gas taken from the path's start, the film relaxes to a form 0.42 eV over its first, so energies over the bare film may be too high by as much."]}}], "run_times": ["r²SCAN+rVV10 relaxation of the film alone, in VASP, 3 runs (105 atoms): 396 to 876 s each on 16 vCPUs (AMD EPYC, Intel Xeon).", "a search for the reaction's paths with the learned potential PET-MAD and D3(BJ), 3 runs (107 atoms): 3,491 to 5,584 s each on 8 vCPUs (Intel Xeon).", "r²SCAN+rVV10 search for the saddle and its two sides, in VASP, with the learned potential PET-MAD choosing the steps, 6 runs (107 atoms): 1,001 to 20,210 s each on 16 vCPUs (AMD EPYC, Intel Xeon).", "r²SCAN+rVV10 relaxation of the products, in VASP, with the learned potential PET-MAD choosing the steps, 6 runs (107 atoms): 360 to 649 s each on 16 vCPUs (AMD EPYC, Intel Xeon).", "single points in r²SCAN+rVV10, then rev-vdW-DF2, then r²SCAN, then PBE0-D3(BJ), in VASP, 15 runs (2 to 107 atoms): 238 to 6,356 s each on 16 vCPUs (AMD EPYC, Intel Xeon).", "r²SCAN+rVV10 vibrations of the reacting atoms, by finite differences, in VASP, 17 runs (105 to 107 atoms): 1,119 to 5,158 s each on 16 vCPUs (AMD EPYC, Intel Xeon).", "r²SCAN+rVV10 single points with no spin, opposed spins and as a triplet, in VASP, 8 runs (107 atoms): 2,083 to 6,284 s each on 16 vCPUs (AMD EPYC, Intel Xeon).", "r²SCAN+rVV10 relaxation of the film once the gas is taken out, in VASP, with the learned potential PET-MAD choosing the steps, 6 runs (105 atoms): 491 to 1,671 s each on 16 vCPUs (AMD EPYC, Intel Xeon).", "r²SCAN+rVV10 relaxation and vibrations of the free gas, in VASP (2 atoms): 341 s on 16 vCPUs (Intel Xeon)."]}